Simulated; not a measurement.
{"formula": "CsGdMgSe3", "space_group": "Cmcm", "property": "electric field gradients and quadrupole couplings", "method": {"name": "r²SCAN+rVV10", "program": "dft", "known_error": "In our tests on 74 crystals, none a known magnet or with a U, 83 quadrupole couplings lay typically 10% from the measured ones, but small ones can be far off, and in four salts with nearly degenerate d orbitals Fe's Mössbauer splittings were mostly 1.6 to 3 times too large."}, "notes": ["The gradients are for atoms at rest. Vzz is the tensor's principal value of largest size. A coupling is the size of eQVzz/h, for the isotope's tabulated quadrupole moment Q (Stone, IAEA, INDC(NDS)-0833, 2021). A site's number counts its element's sites in the structure's order.", "Spin–orbit coupling is left out, which can move the gradients at and beside Gd. In our tests it moved some heavy elements' by next to nothing, and Bi's in Bi₂Se₃ by over half.", "The gradient at Gd is less sure than the known error says: in our tests on three metals, Gd's was 0.4 to 1.6 times the measured one.", "The gradients are those of the magnetic state, whose order, uneven filling of the orbitals or slight distortion can give a site a gradient or an asymmetry that the structure's symmetry forbids. Where it makes a site's atoms differ, the largest is given. An NQR line leaves out the hyperfine field of that order, which would split it.", "The remaining notes are on the crystal's structure and ground state.", "The gap in r²SCAN+rVV10 is typically 20 to 30% too narrow, by our tests.", "r²SCAN+rVV10 can choose the wrong magnetic order, or give one to a crystal that really has none."], "values": {"sites": {"Cs": {"Vzz_1e21_V_per_m2": 4.98, "asymmetry": 0.03, "isotope": "133Cs", "quadrupole_coupling_size_MHz": 0.413, "highest_NQR_line_MHz": 0.089}, "Gd": {"Vzz_1e21_V_per_m2": 7.9, "asymmetry": 0.48, "isotope": "155Gd", "quadrupole_coupling_size_MHz": 243, "highest_NQR_line_MHz": 126}, "Mg": {"Vzz_1e21_V_per_m2": -1.28, "asymmetry": 0.22, "Vzz_axis": "along c", "isotope": "25Mg", "quadrupole_coupling_size_MHz": 6.17, "highest_NQR_line_MHz": 1.83}, "Se1": {"Vzz_1e21_V_per_m2": 3.59, "asymmetry": 0.07}, "Se2": {"Vzz_1e21_V_per_m2": 5.88, "asymmetry": 0.1}}}, "structure": {"cell": {"a": 4.265, "b": 15.756, "c": 11.214}, "sites": [["Cs", "4c", 0, 0.2608, 0.25], ["Gd", "4a", 0, 0, 0], ["Mg", "4c", 0, 0.5408, 0.25], ["Se", "4c", 0, 0.9468, 0.25], ["Se", "8f", 0, 0.3804, 0.5539]], "relaxed_in": "r²SCAN+rVV10", "starting_structure": "a calculated one from the Alexandria database"}, "ground_state": {"method": "r²SCAN+rVV10", "program": "dft", "energy_above_hull_meV_per_atom": 14, "magnetic_order": "antiferromagnetic"}, "run_times": {"this_property": ["r²SCAN+rVV10 single point with electric field gradients (24 atoms, 72 k-points, spin-polarised): 69 s on 16 vCPUs (AMD EPYC)."]}}